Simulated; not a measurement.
{"material": "CaCu4P2", "space_group": "P4_2/mnm (136)", "method": "Plane-wave PAW DFT in our DFT code, on a perfect, fully ordered crystal, which may really be disordered, or stable only at another pressure or temperature. The main method, r²SCAN, relaxed it at 0 K within its space group, and searched its primitive cell for a lower electronic or magnetic state. Its Fermi surface is in r²SCAN, PBEsol, LAK (the meta-GGA of Lebeda, Aschebrock and Kümmel) and HSE06, all from that structure and any moments, with no further search. Spin–orbit coupling is left out unless it's named. The interpolated bands were cut into sheets at a row of energies, for a thermal mean at 295 K, and Chambers's formula was summed over the electrons' semiclassical orbits on them, without magnetic breakdown. Except in any section on phonons, the scattering isn't calculated. Every state is assumed to have either the same mean free path λ or the same relaxation time, whose size then cancels from the weak-field Hall coefficient.", "definitions": "The Hall tensor R is that of E = (R B) × J, and is negative for electrons. Its mean is a third of its trace. The Hall density is 1/|eR|, from that mean, and counts the carriers only for a single round pocket. ρλ is the resistivity times an equal path, and its mean is that of the mean conductivity. The Hall mobility is the size of the mean R over the mean resistivity, so in an anisotropic metal it mixes directions. It's left out where the anisotropy is extreme, or puts it above the mobility for every choice of axes. The ballistic conductance is per area of the named plane. x lies along a, y in the plane of a and b, and z at right angles to both.", "tests": "Our tests, as shares of a Hall tensor's largest component (or of 0.5e-10 m³/C, if that is more), for assumed scattering: in the main method, finer meshes and sheets moved about 4,000 metals' tensors at 0 K by a median 0.3%, about one in 100 by over 10%, and the worst by 56%. Our own sum over the triangles stands in for the orbits where the usual sheets failed, where ρλ differs over tenfold between directions, or where the tensors at 0 and 295 K lie very far apart. In PBEsol, VASP with BoltzTraP2 repeated 131 cells of up to 8 atoms within a median 2.5% for equal paths and 5% for equal times, though a tenth were over about 20% off, and the worst 73%. The finer settings moved the mean transverse magnetoresistance at 100 T nm by a median 0.3% of itself and up to 20%, where it's over 0.001%. HSE06's k-mesh is twice as coarse as the others', and neither it nor the phonons' meshes were tested.", "lab_check": "Our Hall coefficients missed their lab check, which was fixed beforehand for equal paths. In 15 nonmagnetic compounds at room temperature, two of them silicides and none an aluminide, the main method's differed from the measured ones by a median 59%, with one sign wrong, and 5 of 14 elements' signs were wrong too. For equal times the compounds' differed by 57%, with no sign wrong. With the phonons' own scattering they differed by 39%, with no sign wrong, in the 14 that gave a value. Most of the measurements are of films or were read off figures, and three doubtful ones were left out. Other studies of three of our worst misses, which we looked for only afterwards, differ from those used by up to tenfold and lie nearer to ours, so these figures may overstate our errors up to twofold.", "doubts": ["Some of these results are doubtful; see the notes after them."], "with_the_phonons'_scattering": "Its phonons weren't calculated, so its stability is unchecked too.", "Hall_coefficient_at_295_K_for_assumed_scattering_1e-10_m3_C": {"r²SCAN": {"equal_mean_free_paths": {"field along a": 0.301, "field along c": -19.3, "mean": -6.23}, "equal_relaxation_times": {"field along a": 4.28, "field along c": -20.7, "mean": -4.05}}, "PBEsol": {"equal_mean_free_paths": {"field along a": -0.635, "field along c": -16.5, "mean": -5.93}, "equal_relaxation_times": {"field along a": 4.04, "field along c": -19.1, "mean": -3.67}}, "LAK": {"equal_mean_free_paths": {"field along a": 1.26, "field along c": -19.6, "mean": -5.71}, "equal_relaxation_times": {"field along a": 4.44, "field along c": -21.1, "mean": -4.07}}, "HSE06": {"equal_mean_free_paths": {"field along a": 4.38, "field along c": -19.4, "mean": -3.55}, "equal_relaxation_times": {"field along a": 5.88, "field along c": -22.8, "mean": -3.67}}}, "its_mean_for_equal_paths": {"sign": "All 4 methods with a value have it negative, though they share that assumption.", "range_across_methods_1e-10_m3_C": 2.68, "as_percent_of_their_mean_size": 50.0}, "from_that_mean": {"r²SCAN": {"sign": "as of electrons", "Hall_density_1e22_per_cm3": 1.0, "Hall_density_per_atom": 0.142, "Hall_mobility_for_each_nm_of_path_cm2_V_s": 2.04}, "PBEsol": {"sign": "as of electrons", "Hall_density_1e22_per_cm3": 1.05, "Hall_density_per_atom": 0.149, "Hall_mobility_for_each_nm_of_path_cm2_V_s": 2.12}, "LAK": {"sign": "as of electrons", "Hall_density_1e22_per_cm3": 1.09, "Hall_density_per_atom": 0.155, "Hall_mobility_for_each_nm_of_path_cm2_V_s": 1.76}, "HSE06": {"sign": "as of electrons", "Hall_density_1e22_per_cm3": 1.76, "Hall_density_per_atom": 0.249, "Hall_mobility_for_each_nm_of_path_cm2_V_s": 0.965}}, "by_band_in_r²SCAN_for_equal_paths": {"about": "The bands near the Fermi level, upwards in energy, but for those with next to no part. Two that a screw axis sticks together on a face of the zone count as one.", "bands": [{"percent_of_the_conductivity": 52.5, "part_of_the_mean_Hall_coefficient_1e-10_m3_C": 3.46}, {"percent_of_the_conductivity": 47.5, "part_of_the_mean_Hall_coefficient_1e-10_m3_C": -9.7}]}, "magnetoresistance": {"about": "The rise of the resistivity in a field, in % and to no finer than 0.001, for equal paths. It depends only on the field times the path. A mean is over fields and currents along x, y and z. These values have no lab check.", "transverse_mean": {"r²SCAN": {"100 T nm": 1.4, "1000 T nm": 40.0}, "PBEsol": {"100 T nm": 1.7, "1000 T nm": 40.0}, "LAK": {"100 T nm": 1.4, "1000 T nm": 42.0}, "HSE06": {"100 T nm": 1.4, "1000 T nm": 48.0}}, "longitudinal_mean": {"r²SCAN": {"100 T nm": 0.95, "1000 T nm": 21.0}, "PBEsol": {"100 T nm": 1.1, "1000 T nm": 22.0}, "LAK": {"100 T nm": 0.9, "1000 T nm": 21.0}, "HSE06": {"100 T nm": 0.79, "1000 T nm": 19.0}}, "in_r²SCAN_at_100_T_nm": {"field along x": {"current along x": 1.3, "current along y": 2.6, "current along z": 1.3}, "field along y": {"current along x": 2.6, "current along y": 1.3, "current along z": 1.3}, "field along z": {"current along x": 0.39, "current along y": 0.39, "current along z": 0.23}}}, "Fermi_surface": {"r²SCAN": {"rho_lambda_1e-16_ohm_m2": {"along a": 45.0, "along c": 18.6, "mean": 30.5}, "mean_speed_1e5_m_s": 5.96, "ballistic_conductance_1e15_S_m2": {"(001)": 0.314, "(100)": 0.177, "(110)": 0.181, "(101)": 0.308, "(111)": 0.297}}, "PBEsol": {"rho_lambda_1e-16_ohm_m2": {"along a": 41.2, "along c": 17.0, "mean": 27.9}, "mean_speed_1e5_m_s": 5.73, "ballistic_conductance_1e15_S_m2": {"(001)": 0.342, "(100)": 0.193, "(110)": 0.199, "(101)": 0.337, "(111)": 0.326}}, "LAK": {"rho_lambda_1e-16_ohm_m2": {"along a": 47.2, "along c": 20.0, "mean": 32.5}, "mean_speed_1e5_m_s": 5.88, "ballistic_conductance_1e15_S_m2": {"(001)": 0.294, "(100)": 0.169, "(110)": 0.173, "(101)": 0.289, "(111)": 0.277}}, "HSE06": {"rho_lambda_1e-16_ohm_m2": {"along a": 50.8, "along c": 23.8, "mean": 36.8}, "mean_speed_1e5_m_s": 7.09, "ballistic_conductance_1e15_S_m2": {"(001)": 0.253, "(100)": 0.159, "(110)": 0.159, "(101)": 0.25, "(111)": 0.239}}}, "at_0_K": {"Hall_coefficient_1e-10_m3_C": {"r²SCAN": {"equal_mean_free_paths": {"field along a": 0.393, "field along c": -19.7, "mean": -6.31}, "equal_relaxation_times": {"field along a": 4.38, "field along c": -20.9, "mean": -4.05}}}, "largest_change_of_a_component_with_finer_meshes_and_sheets_in_r²SCAN": {"equal_mean_free_paths": {"1e-10_m3_C": 0.001, "percent_of_the_largest_component": 0.0}, "equal_relaxation_times": {"1e-10_m3_C": 0.01, "percent_of_the_largest_component": 0.0}}}, "copper_calculated_likewise": {"Hall_coefficient_at_295_K_1e-10_m3_C": {"with_the_phonons'_scattering": {"r²SCAN": -0.399, "PBEsol": -0.389, "RPBE": -0.477}, "equal_mean_free_paths": {"r²SCAN": -0.357, "PBEsol": -0.358, "LAK": -0.35, "HSE06": -0.375}, "equal_relaxation_times": {"r²SCAN": -0.452, "PBEsol": -0.453, "LAK": -0.444, "HSE06": -0.472}}, "transverse_magnetoresistance_at_100_T_nm_percent": {"r²SCAN": 0.027, "PBEsol": 0.027, "LAK": 0.027, "HSE06": 0.028}}, "structure_in_r²SCAN": {"conventional_cell": {"lengths_A": [7.2525, 7.2525, 3.7701], "angles_deg": [90.0, 90.0, 90.0]}, "primitive_vectors_A": [[7.2525, 0.0, 0.0], [0.0, 7.2525, 0.0], [0.0, 0.0, 3.7701]], "fractional_sites": [["Ca", 0.0, 0.0, 0.0], ["Ca", 0.5, 0.5, 0.5], ["Cu", 0.164, 0.5834, 0.0], ["Cu", 0.836, 0.4166, 0.0], ["Cu", 0.9166, 0.664, 0.5], ["Cu", 0.0834, 0.336, 0.5], ["Cu", 0.336, 0.0834, 0.5], ["Cu", 0.664, 0.9166, 0.5], ["Cu", 0.5834, 0.164, 0.0], ["Cu", 0.4166, 0.836, 0.0], ["P", 0.2805, 0.2805, 0.0], ["P", 0.7195, 0.7195, 0.0], ["P", 0.2195, 0.7805, 0.5], ["P", 0.7805, 0.2195, 0.5]]}, "notes_on_the_results": {"doubts": ["In r²SCAN its ρλ differs 2.4-fold between directions, so a polycrystal's Hall coefficient can lie far from this mean."]}, "run_times": ["r²SCAN relaxation of the crystal, with a search for lower electronic states, in our DFT code (14 atoms): 211 s on 32 vCPUs (AMD EPYC 9755).", "r²SCAN Fermi sheets at 295 K, with their orbits in a magnetic field, in our DFT code (14 atoms): 313 s on 16 vCPUs (Intel Xeon).", "r²SCAN Fermi sheets at 0 K, with their orbits in a magnetic field, in our DFT code, 2 runs (14 atoms): 19 to 82 s each on 16 vCPUs (AMD EPYC, Intel Xeon).", "PBEsol Fermi sheets at 295 K, with their orbits in a magnetic field, in our DFT code (14 atoms): 82 s on 16 vCPUs (AMD EPYC).", "LAK Fermi sheets at 295 K, with their orbits in a magnetic field, in our DFT code (14 atoms): 93 s on 16 vCPUs (Intel Xeon).", "HSE06 Fermi sheets at 295 K, with their orbits in a magnetic field, in our DFT code (14 atoms): 161 s on 16 vCPUs (AMD EPYC)."]}